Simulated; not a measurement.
{"formula": "Ca3MgO4", "space_group": "Pmmm", "property": "band gap under pressure", "method": {"name": "r²SCAN, from cells of slightly less and more volume with the shape and atoms relaxed, at 0 K", "program": "dft", "known_error": "In our tests of r²SCAN on nine mostly stiff crystals without moments, the gap's dE/d ln V was on average 1.0 eV from the measured one and its dE/dP 7 meV per GPa, though a soft crystal's error per GPa can be many times that."}, "notes": ["The remaining notes are on the crystal's structure and ground state.", "The gap in r²SCAN is typically 20 to 30% too narrow, by our tests."], "caution": "Some of these results are doubtful; see the notes after them.", "values": {"gap_slope_with_pressure_meV_per_GPa": -4.5, "gap_slope_with_log_volume_eV": 0.57, "least_direct_gap_slope_with_log_volume_eV": 0.42, "hydrostatic_bulk_modulus_GPa": 125}, "structure": {"cell": {"a": 3.284, "b": 4.7, "c": 6.607}, "sites": [["Ca", "1a", 0, 0, 0], ["Ca", "2t", 0.5, 0.5, 0.2577], ["Mg", "1c", 0, 0, 0.5], ["O", "1e", 0, 0.5, 0], ["O", "1g", 0, 0.5, 0.5], ["O", "2s", 0.5, 0, 0.2707]], "relaxed_in": "r²SCAN", "starting_structure": "a calculated one from the Open Quantum Materials Database"}, "ground_state": {"method": "r²SCAN", "program": "dft", "energy_above_hull_meV_per_atom": 85, "band_gap_eV": 4.49, "magnetic_order": "none"}, "notes_on_the_results": {"notes": ["With 2% less and more volume (steps of 0.02 in ln V), and the shape and atoms relaxed, the pressure changes by +2.61 and −2.39 GPa, which is a bulk modulus of 125 GPa. Each 1% of volume changes a by 0.33%, b by 0.35% and c by 0.32%.", "The r²SCAN gap changes by −13 meV when squeezed and by +10 meV when stretched, so dE/d ln V is 0.57 eV and dE/dP is −4.5 meV per GPa.", "The least direct gap changes by −10 meV when squeezed and by +6 meV when stretched, so its dE/d ln V is 0.42 eV and its dE/dP is −3.3 meV per GPa.", "A slope of under 1 eV in the volume is within the method's error, so even its sign is unsure."]}, "run_times": {"this_property": ["r²SCAN relaxation in a fixed cell, 6 runs (8 atoms, 360 k-points): from 6 s (1 step) to 8 s (4 steps) on 16 vCPUs (AMD EPYC), summing to 43 s.", "r²SCAN single point with band energies, 3 runs (8 atoms, 96 k-points): from 7 s to 10 s (both of those: bands at 69 k-points) on 4 vCPUs (AMD EPYC), summing to 24 s.", "Together these used 13 vCPU-minutes."]}}